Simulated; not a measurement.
{"formula": "YNiIn4", "space_group": "Cmcm", "property": "orbital make-up of the electronic states", "method": {"name": "r²SCAN, with Löwdin's projections of the states", "program": "our DFT code", "known_error": "In our tests on 61 crystals, our DFT code and VASP agreed within 0.05 eV on a centre and 1 point on a share nine times in ten, but another choice of orbitals often changes a share by 10 to 60% of itself, and typically moves a centre by 0.1 eV, or by 0.3 for an early metal's d and 0.7 for a metal's p."}, "notes": ["Our DFT code projects the states on free atoms' orbitals, made orthogonal by Löwdin's method, and our own script averages over energy, so counts and shares are approximate.", "A shell's centre is the mean energy of the middle 80% of its filled states, over all its element's atoms, and its marks are the means around their 10% and 90% points. Its count includes its share of the bonds, so a formally empty shell has one too.", "Energies are from the Fermi level, and states are counted down to −12 eV, or −17 for Y 4d, In 5s and In 5p. A shell may have gaps between its marks, so its centre is a mean and needn't be a level. Weight in a distant band can pull a mark far out, and the centre too.", "Densities of states are of both spins, and are converged to about 5%, except beside narrow peaks and in dips. Those at the Fermi level are averaged over about 0.1 eV, so beside a steep edge they take in its tail.", "The rest of the states lies in shells that aren't named, such as most elements' outer s, or in no orbital, as between the atoms. Most metals' empty p shells aren't projected on, so their neighbours' counts and shares take in part of that weight.", "The d shell of Y is wide enough to take in part of the neighbours' states, so its weight in the filled states and at the Fermi level can be too high.", "These states are calculated without spin–orbit coupling, which would split In 5p."], "values": {"filled_shells": {"Y 4d": {"electrons_per_atom": 2.1, "centre_eV": -2.36, "lower_mark_eV": -6.3, "upper_mark_eV": -0.5}, "Ni 3d": {"electrons_per_atom": 8.9, "centre_eV": -1.96, "lower_mark_eV": -2.9, "upper_mark_eV": -1.2}, "In 5s": {"electrons_per_atom": 1.1, "centre_eV": -5.94, "lower_mark_eV": -9.2, "upper_mark_eV": -2.2}, "In 5p": {"electrons_per_atom": 2.1, "centre_eV": -3.49, "lower_mark_eV": -7.8, "upper_mark_eV": -0.9}}, "states_at_the_fermi_level_per_eV_per_atom": 0.3, "mean_states_per_eV_per_atom_in_ranges_from_the_fermi_level": {"−1.5 to 0 eV": 0.52, "−0.3 to 0 eV": 0.31, "0 to 0.3 eV": 0.31, "0 to 1.5 eV": 0.44}, "shares_at_the_fermi_level_percent": {"In 5p": 40, "Y 4d": 28, "Ni 3d": 17, "In 5s": 11, "the rest": 4}, "states_at_the_fermi_level_per_eV_per_atom_of_its_element": {"Y 4d": 0.5, "Ni 3d": 0.3, "In 5s": 0.049, "In 5p": 0.18}}, "structure": {"cell": {"a": 4.366, "b": 16.377, "c": 7.305}, "sites": [["Y", "4c", 0, 0.3768, 0.25], ["Ni", "4c", 0, 0.7279, 0.25], ["In", "4a", 0, 0, 0], ["In", "4c", 0, 0.5715, 0.25], ["In", "8f", 0, 0.187, 0.0484]], "relaxed_in": "r²SCAN", "starting_structure": "a calculated one from the Open Quantum Materials Database"}, "ground_state": {"method": "r²SCAN", "program": "our DFT code", "energy_above_hull_meV_per_atom": 19, "magnetic_order": "none"}, "notes_on_the_results": {"notes": ["Within 1.5 eV of the Fermi level the density of states, per eV and atom and averaged over about 0.1 eV, is highest (1.06) at the lower end of that range. Within 1.5 eV of the Fermi level it is lowest (0.30) at +0.15 eV."]}, "run_times": {"this_property": ["Our DFT code, r²SCAN single point with density of states (12 atoms, 405 k-points, 2,304-point k-mesh for the density of states): 56 s on 16 vCPUs (AMD EPYC)."]}}